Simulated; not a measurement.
{"formula": "SrHgO2", "space_group": "R-3m", "property": "refractive index and optical absorption", "method": {"name": "r²SCAN by independent particles, moved to HSE06's gap, without excitons, local fields, phonons or spin–orbit coupling", "program": "dft", "known_error": "In our tests on 54 crystals with direct gaps over 1.2 eV, it missed the refractive index measured below the gap by 3% on average, while Abbe numbers were about a quarter too high, and absorption near the edge was often only half the measured."}, "notes": ["If p, d or f levels of Hg form a band edge, spin–orbit coupling mixes them, which can brighten a weak or forbidden transition, though not one that parity forbids, and can shrink the spread between polarisations.", "The onsets share the error of HSE06's gap. In our tests on 150 semiconductors to which it gave 1 to 4 eV, HSE06 missed the measured gap by 0.3 eV on average, and was up to about 1 eV too narrow in ionic ones.", "Coordinates of k are in the reciprocal axes of the conventional cell.", "The remaining notes are on the crystal's structure and ground state.", "A measured crystal that otherwise matches it is reported with a distortion to a lower symmetry, which the calculated one lacks.", "The gap in r²SCAN is typically 20 to 30% too narrow, by our tests."], "caution": "Some of these results are doubtful; see the notes after them.", "values": {"refractive_index_at_long_wavelengths": 1.91, "electronic_permittivity": 3.66, "refractive_index_at_589_nm": 1.97, "refractive_index_at_589_nm_by_polarisation": {"across c": 1.84, "along c": 2.2}, "birefringence_at_long_wavelengths": 0.32, "birefringence_at_589_nm": 0.359, "abbe_number": 24, "onset_of_direct_absorption_at_1_per_μm_eV": 4.38, "onset_above_band_gap_eV": 0.4, "onset_of_direct_absorption_at_10_per_μm_eV": 4.57, "direct_absorption_at_589_nm_per_μm": 0, "efficiency_of_an_ideal_solar_cell_0.5_μm_thick_by_direct_absorption_percent": 0.0}, "structure": {"cell": {"a": 3.833, "c": 19.06}, "sites": [["Sr", "3a", 0, 0, 0], ["Hg", "3b", 0, 0, 0.5], ["O", "6c", 0, 0, 0.3969]], "relaxed_in": "r²SCAN", "starting_structure": "a calculated one from the Materials Project"}, "ground_state": {"method": "r²SCAN", "program": "dft", "energy_above_hull_meV_per_atom": 0, "magnetic_order": "none"}, "notes_on_the_results": {"notes": ["Every transition is moved up by 0.93 eV, which makes the least direct gap 4.23 eV, as in HSE06. The band gap in HSE06 is 3.97 eV, and without phonons nothing is absorbed between the two.", "The transition across r²SCAN's least direct gap, at the zone-boundary point k = (0.5, 0, 0.5), is forbidden or nearly so: its Kane energy 2|p|²/m is under 0.01 eV. The first transition at that point whose mean Kane energy is 1 eV or more lies 2.39 eV higher.", "Some polarisation reaches 1 per μm at 4.36 eV, and at 4.46 eV all of them do, a spread of 0.10 eV. By axis, it is first reached at 4.46 eV across c and 4.36 eV along c.", "Up to 11 eV, the mean ε₂, smoothed, has peaks of 3.4 at 5.1 eV, 3.4 at 5.9 eV, 5.4 at 7.3 eV and 5.1 at 7.9 eV.", "Spin–orbit coupling, which is left out, narrows the least direct gap by 0.07 eV, and may move the onsets by as much."]}, "run_times": {"this_property": ["HSE06 single point with band energies (4 atoms, 108 k-points, bands at 5 k-points): 8 s on 16 vCPUs (AMD EPYC).", "r²SCAN single point with independent-particle optics, 2 runs (4 atoms, 242 k-points): 6 s (1 k-point for the optics, 14 empty bands) and 56 s (22 empty bands) on 4 vCPUs (AMD EPYC).", "Together these used 6.3 vCPU-minutes."]}}